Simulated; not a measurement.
{"formula": "AgZnVO4", "space_group": "I-4", "property": "refractive index and optical absorption", "method": {"name": "r²SCAN by independent particles, moved to HSE06's gap, without excitons, local fields, phonons or spin–orbit coupling", "program": "dft", "known_error": "In our tests on 54 crystals with direct gaps over 1.2 eV, it missed the refractive index measured below the gap by 3% on average, while Abbe numbers were about a quarter too high, and absorption near the edge was often only half the measured."}, "notes": ["The onsets share the error of HSE06's gap. In our tests on 25 oxides of early transition metals to which it gave 2 to 4 eV, HSE06 missed the measured gap, mostly an edge of absorption, by 0.4 eV on average, and was usually too wide.", "Coordinates of k are in the reciprocal axes of the conventional cell.", "The remaining notes are on the crystal's structure and ground state.", "r²SCAN puts Cu's and Ag's filled d levels too high, so such a compound's gap is typically 0.8 to 1.5 eV too narrow, and can close."], "caution": "Some of these results are doubtful; see the notes after them.", "values": {"refractive_index_at_long_wavelengths": 1.98, "electronic_permittivity": 3.9, "refractive_index_at_589_nm": 2.04, "refractive_index_at_589_nm_by_polarisation": {"across c": 2.03, "along c": 2.07}, "birefringence_at_long_wavelengths": 0.031, "birefringence_at_589_nm": 0.041, "abbe_number": 19, "onset_of_direct_absorption_at_1_per_μm_eV": 3.85, "onset_above_band_gap_eV": 0.09, "onset_of_direct_absorption_at_10_per_μm_eV": 4.14, "direct_absorption_at_589_nm_per_μm": 0, "efficiency_of_an_ideal_solar_cell_0.5_μm_thick_by_direct_absorption_percent": 0.2}, "structure": {"cell": {"a": 5.113, "c": 8.162}, "sites": [["Ag", "2a", 0, 0, 0], ["Zn", "2b", 0, 0, 0.5], ["V", "2c", 0, 0.5, 0.25], ["O", "8g", 0.1582, 0.2746, 0.3704]], "relaxed_in": "r²SCAN", "starting_structure": "a calculated one from the Alexandria database"}, "ground_state": {"method": "r²SCAN", "program": "dft", "energy_above_hull_meV_per_atom": 19, "magnetic_order": "none"}, "notes_on_the_results": {"notes": ["Every transition is moved up by 1.27 eV, which makes the least direct gap 3.85 eV, as in HSE06. The band gap in HSE06 is 3.77 eV, and without phonons nothing is absorbed between the two.", "The transition across r²SCAN's least direct gap, at a point near k = (0.1, 0.03, 1), is weak: its Kane energy 2|p|²/m is 0.32 eV, as a mean over polarisations (0.08 across c and 0.82 along c). No transition at that point up to 3.0 eV higher has a mean Kane energy of 1 eV.", "The polarisations' onsets lie close together: their spread, from where one reaches 1 per μm to where all do, is 0.02 eV.", "Up to 11 eV, the mean ε₂, smoothed, has peaks of 3.6 at 4.6 eV, 4.8 at 6.5 eV, 4.5 at 8.0 eV and 2.9 at 9.9 eV.", "Spin–orbit coupling, which is left out, narrows the band gap by 0.07 eV, and may move the onsets by as much."]}, "run_times": {"this_property": ["HSE06 single point with band energies (7 atoms, 5×5×5 k-mesh, bands at 5 k-points): 37 s on 16 vCPUs (Intel Xeon).", "r²SCAN single point with independent-particle optics, 2 runs (7 atoms, 144 k-points): 16 s (1 k-point for the optics, 18 empty bands) and 3.6 min (28 empty bands) on 4 vCPUs (AMD EPYC).", "Together these used 25 vCPU-minutes."]}}